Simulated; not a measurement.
{"material": "amorphous SiO₂/largely crystalline HfO₂ with an oxide layer of 50% Ca and 50% Mg", "family": "dipole layers between amorphous silica and largely crystalline hafnia", "design": {"dopant": "Mg", "codopant": "Ca", "share": 50}, "added_cations_1e14_per_cm2": {"Ca": 3.63, "Mg": 3.63}, "method": "Learned potentials made this structure. NEP89 quenched the two films, and PET-MAD relaxed them, and then, with every mass set to 25 u, melted the middle of the stack at 5000 K, held it at 3200 K for 4.5 ps, cooled it to 1400 K in 9 ps and then to 100 K, and relaxed it. r²SCAN at 500 eV (PAW, Γ point, dipole correction) then relaxed it for up to 12 steps, towards 0.12 eV/Å. Atoms tagged 0 stayed where the potentials put them, and those tagged 2 moved as one body. The undoped stacks' and crystalline oxides' values were calculated beforehand in the DFT code, with the same PAW files. A threshold shift is the vacuum step of a blank, which is the same stack with a layer of HfO₂, less this stack's.", "check_against_measurements": "This method missed its check: for six elements, differences between mean shifts were 0.32 V off, where 0.25 was allowed and predicting no change gives 0.44. That supports a large change's direction, and not its size. The other quantities are unchecked. No measured shift was compared for Ca.", "limits": "There is no silicon channel, gate metal or fixed charge, and the layer was put at the interface by hand. The potentials have no explicit long-range electrostatics. PET-MAD's energies favour large dipoles more than r²SCAN's do, so it probably exaggerates differences between layers. The slab's free faces can set its gap. The melt's height is fixed by an assumed volume for each oxide, which the added thickness mostly repeats.", "note": "This is one small glass. Its step scatters from glass to glass by 0.6 to 1.2 V, depending on the layer, so only the mean of many is a prediction. A state's shares are as the DFT code divides it among the atoms, and another division would give other shares.", "zero_of_the_shifts": "The blank only adds HfO₂ to HfO₂, which should shift nothing, yet its vacuum step lies 0.26 ± 0.05 V from that of the stack with no layer, for an unknown cause. So the zero of these shifts is unsure by about that much, and those from the blank were mostly more negative than the measured ones.", "threshold_shift_of_all_cells_V": {"mean": -0.598, "standard_error": 0.076, "cells": 128, "mean_from_the_stack_with_no_layer": -0.333}, "r2SCAN": {"vacuum_step_hafnia_less_silica_eV": -1.032, "slab_gap_eV": 3.17, "highest_filled_state_shares": {"Si": 0.0, "O": 0.92, "Hf": 0.0, "Ca": 0.06, "Mg": 0.02}, "lowest_empty_state_shares": {"Si": 0.0, "O": 0.39, "Hf": 0.61, "Ca": 0.0, "Mg": 0.0}, "threshold_shift_V": -0.585, "largest_force_left_eV_per_angstrom": 0.068, "dopants": {"Ca": {"effective_coordination_number": 4.01, "oxygen_bond_angstrom": 2.271, "share_of_its_oxygens_on_Si": 0.31, "share_of_its_oxygens_on_Hf": 0.54}, "Mg": {"effective_coordination_number": 3.67, "oxygen_bond_angstrom": 1.967, "share_of_its_oxygens_on_Si": 0.25, "share_of_its_oxygens_on_Hf": 0.58}}, "Si_O_Si_bridges": 46, "oxygens_on_one_Si": 4, "O_O_bonds": 0}, "structure_from_the_learned_potentials": {"cell_angstrom": [10.5, 10.5, 28.0], "elements": "Si O Si O O O O O O Si O O O O Si Si O Si O Si O O O O Si O Si Si O O Si O O Si Si Si O O O Si O Si O O O Si Si Si Si O O O O O O O O O O O Si Si O O Si O O Si O O O O Hf O O O O O O O O O O O Hf Hf Hf O Hf O O O O O Hf Hf O O Hf O Hf O O O Hf O O O O Hf Hf O O Hf O O O O Hf Hf O O Hf Hf O O Hf O O Hf O O O Hf Hf O O O Hf O Hf O Hf O O Ca Ca O Mg O Ca O O O O O Ca Mg Mg Mg", "tags": "1110101011001010111000011000011000001001101011011110011011100010000111001111212221121112122211122121222212112221222121112112111221111221122122221111111111111111", "positions_angstrom": [[4.012, 0.322, 11.97], [1.812, 2.536, 10.193], [1.197, 8.771, 10.517], [9.895, 1.526, 6.054], [6.596, 5.687, 11.824], [2.95, 8.216, 5.332], [3.48, 0.489, 10.416], [3.954, 6.67, 8.757], [5.936, 3.308, 12.373], [0.883, 3.716, 9.482], [7.539, 0.433, 5.286], [5.524, 9.154, 5.257], [0.207, 5.557, 12.822], [8.316, 4.594, 7.698], [6.367, 9.43, 10.725], [4.426, 3.384, 8.58], [3.437, 4.4, 12.487], [7.164, 4.765, 8.805], [10.26, 3.976, 10.615], [0.412, 2.685, 6.597], [1.203, 8.597, 7.243], [1.874, 0.763, 8.221], [1.94, 2.366, 6.181], [7.076, 6.317, 9.341], [7.461, 6.717, 10.882], [10.326, 4.081, 6.032], [7.068, 9.426, 5.727], [8.041, 10.284, 8.327], [0.317, 2.795, 8.226], [5.243, 8.677, 9.882], [0.679, 7.123, 13.218], [9.375, 7.399, 7.277], [2.1, 6.208, 6.826], [9.219, 7.242, 5.66], [4.06, 9.236, 5.986], [2.875, 1.327, 7.031], [10.065, 7.977, 13.999], [3.12, 4.274, 8.251], [8.546, 5.795, 5.335], [7.109, 4.117, 11.671], [5.612, 10.331, 11.845], [1.636, 7.568, 6.053], [7.222, 8.221, 11.394], [5.764, 4.244, 8.226], [7.458, 3.84, 10.124], [4.326, 3.277, 11.851], [8.265, 1.59, 6.162], [3.999, 8.275, 8.982], [9.703, 4.987, 11.713], [4.501, 3.168, 10.207], [7.454, 10.236, 9.827], [0.289, 7.352, 5.127], [3.415, 0.221, 5.988], [9.005, 6.298, 11.072], [2.613, 8.547, 9.753], [9.588, 9.929, 7.991], [8.528, 4.095, 12.5], [3.882, 1.852, 12.537], [1.086, 8.001, 11.897], [7.849, 1.303, 7.741], [10.303, 8.498, 8.041], [2.657, 5.803, 8.301], [1.346, 5.326, 9.244], [7.112, 9.356, 7.359], [8.732, 4.411, 6.154], [4.313, 8.902, 7.538], [8.168, 8.371, 5.126], [2.016, 0.95, 9.849], [0.978, 10.398, 10.558], [0.048, 8.118, 9.572], [4.19, 2.051, 7.677], [7.878, 3.098, 5.661], [4.318, 10.023, 17.375], [4.323, 5.961, 19.179], [0.842, 8.454, 18.92], [2.644, 8.735, 17.187], [0.866, 4.275, 22.873], [7.68, 8.442, 18.451], [4.368, 4.276, 22.874], [0.867, 9.524, 22.874], [9.619, 1.866, 20.864], [2.514, 6.052, 17.167], [0.79, 5.947, 19.107], [7.867, 9.523, 22.873], [8.119, 10.067, 17.29], [4.344, 4.899, 17.191], [6.143, 7.18, 18.794], [4.369, 9.524, 22.874], [2.566, 7.328, 18.696], [6.118, 9.841, 21.054], [6.116, 1.868, 20.864], [9.619, 9.841, 21.053], [7.904, 5.975, 19.231], [9.72, 8.661, 17.034], [1.018, 4.539, 17.303], [2.617, 8.374, 22.444], [4.364, 7.084, 22.811], [4.833, 9.384, 15.604], [9.618, 3.124, 22.446], [7.169, 7.241, 14.673], [4.368, 5.709, 21.343], [7.87, 4.274, 22.874], [7.87, 7.082, 22.814], [4.369, 1.834, 22.821], [9.63, 7.273, 18.649], [2.617, 4.593, 21.055], [2.886, 3.545, 17.62], [2.658, 0.783, 17.16], [9.619, 4.588, 21.051], [6.118, 3.124, 22.447], [9.619, 8.373, 22.445], [7.982, 0.678, 19.202], [0.868, 7.082, 22.818], [4.369, 0.462, 21.348], [2.612, 7.12, 20.86], [6.219, 0.461, 17.328], [0.869, 1.833, 22.82], [4.367, 0.975, 19.175], [7.846, 4.614, 17.349], [0.918, 9.897, 17.358], [2.62, 1.871, 20.866], [9.681, 3.522, 17.15], [9.657, 2.147, 18.723], [2.618, 3.126, 22.448], [0.908, 0.674, 19.176], [4.609, 8.522, 18.697], [2.505, 1.976, 18.779], [6.119, 4.591, 21.056], [6.119, 7.117, 20.862], [6.27, 1.901, 18.766], [7.895, 3.177, 18.864], [0.866, 3.214, 18.948], [7.604, 4.12, 15.509], [7.869, 0.459, 21.346], [0.867, 5.711, 21.344], [9.733, 0.784, 17.213], [6.166, 6.009, 17.187], [7.868, 1.832, 22.816], [0.869, 0.461, 21.347], [9.408, 6.074, 16.997], [7.87, 5.708, 21.344], [9.621, 7.116, 20.862], [6.118, 8.374, 22.444], [2.619, 9.845, 21.057], [10.296, 1.38, 13.871], [6.202, 5.375, 14.327], [9.571, 3.224, 14.731], [8.063, 9.863, 15.309], [8.907, 7.442, 15.488], [3.152, 9.989, 12.997], [2.864, 8.638, 14.799], [1.243, 3.992, 15.374], [4.252, 4.952, 15.275], [2.003, 6.795, 14.044], [1.113, 9.976, 15.37], [5.659, 3.434, 17.703], [1.888, 1.349, 14.269], [9.876, 10.071, 14.408], [6.467, 8.966, 14.704], [2.607, 4.949, 14.204]]}, "structure_after_r2SCAN": {"cell_angstrom": [10.5, 10.5, 28.0], "elements": "Si O Si O O O O O O Si O O O O Si Si O Si O Si O O O O Si O Si Si O O Si O O Si Si Si O O O Si O Si O O O Si Si Si Si O O O O O O O O O O O Si Si O O Si O O Si O O O O Hf O O O O O O O O O O O Hf Hf Hf O Hf O O O O O Hf Hf O O Hf O Hf O O O Hf O O O O Hf Hf O O Hf O O O O Hf Hf O O Hf Hf O O Hf O O Hf O O O Hf Hf O O O Hf O Hf O Hf O O Ca Ca O Mg O Ca O O O O O Ca Mg Mg Mg", "tags": "1110101011001010111000011000011000001001101011011110011011100010000111001111212221121112122211122121222212112221222121112112111221111221122122221111111111111111", "positions_angstrom": [[4.094, 0.312, 11.927], [1.837, 2.529, 10.172], [1.253, 8.755, 10.484], [9.895, 1.526, 6.054], [6.68, 5.631, 11.838], [2.95, 8.216, 5.332], [3.517, 0.499, 10.396], [3.954, 6.67, 8.757], [6.083, 3.189, 12.314], [0.902, 3.71, 9.48], [7.539, 0.433, 5.286], [5.524, 9.154, 5.257], [0.321, 5.558, 12.859], [8.316, 4.594, 7.698], [6.41, 9.4, 10.714], [4.426, 3.384, 8.58], [3.645, 4.411, 12.435], [7.17, 4.754, 8.808], [10.32, 3.986, 10.647], [0.412, 2.685, 6.597], [1.203, 8.597, 7.243], [1.874, 0.763, 8.221], [1.94, 2.366, 6.181], [7.11, 6.301, 9.364], [7.515, 6.689, 10.902], [10.326, 4.081, 6.032], [7.068, 9.426, 5.727], [8.041, 10.284, 8.327], [0.317, 2.795, 8.226], [5.28, 8.653, 9.874], [1.006, 7.069, 13.18], [9.375, 7.399, 7.277], [2.1, 6.208, 6.826], [9.219, 7.242, 5.66], [4.06, 9.236, 5.986], [2.875, 1.327, 7.031], [10.529, 8.027, 14.005], [3.12, 4.274, 8.251], [8.546, 5.795, 5.335], [7.218, 4.069, 11.654], [5.692, 10.367, 11.78], [1.636, 7.568, 6.053], [7.232, 8.186, 11.417], [5.764, 4.244, 8.226], [7.53, 3.819, 10.097], [4.471, 3.239, 11.827], [8.265, 1.59, 6.162], [4.033, 8.268, 8.973], [9.797, 5.02, 11.742], [4.556, 3.123, 10.185], [7.513, 10.192, 9.834], [0.289, 7.352, 5.127], [3.415, 0.221, 5.988], [9.072, 6.316, 11.102], [2.638, 8.597, 9.671], [9.588, 9.929, 7.991], [8.62, 4.114, 12.511], [3.987, 1.833, 12.525], [1.3, 7.861, 11.787], [7.849, 1.303, 7.741], [10.303, 8.498, 8.041], [2.657, 5.803, 8.301], [1.349, 5.327, 9.236], [7.112, 9.356, 7.359], [8.732, 4.411, 6.154], [4.313, 8.902, 7.538], [8.168, 8.371, 5.126], [2.04, 0.939, 9.853], [1.019, 10.377, 10.579], [0.065, 8.127, 9.571], [4.19, 2.051, 7.677], [7.878, 3.098, 5.661], [4.908, 10.0, 17.252], [4.946, 5.923, 19.113], [1.461, 8.394, 18.881], [3.234, 8.716, 17.136], [1.497, 4.231, 22.814], [8.281, 8.399, 18.405], [4.999, 4.232, 22.814], [1.498, 9.48, 22.815], [10.25, 1.822, 20.805], [3.132, 6.032, 17.101], [1.409, 5.891, 19.043], [8.498, 9.479, 22.814], [8.719, 10.041, 17.26], [4.968, 4.872, 17.136], [6.756, 7.142, 18.739], [5.0, 9.48, 22.814], [3.198, 7.301, 18.631], [6.749, 9.797, 20.995], [6.747, 1.824, 20.805], [10.25, 9.797, 20.994], [8.52, 5.926, 19.179], [10.314, 8.646, 17.026], [1.659, 4.493, 17.318], [3.248, 8.33, 22.385], [4.995, 7.04, 22.752], [5.331, 9.402, 15.45], [10.25, 3.08, 22.387], [7.71, 7.249, 14.634], [4.999, 5.665, 21.284], [8.501, 4.23, 22.815], [8.501, 7.038, 22.755], [5.0, 1.79, 22.762], [10.237, 7.232, 18.6], [3.248, 4.549, 20.996], [3.529, 3.528, 17.628], [3.267, 0.781, 17.06], [10.25, 4.544, 20.992], [6.749, 3.08, 22.388], [10.25, 8.329, 22.386], [8.59, 0.635, 19.146], [1.499, 7.038, 22.759], [5.0, 0.418, 21.289], [3.243, 7.076, 20.801], [6.813, 0.416, 17.264], [1.5, 1.789, 22.76], [4.979, 0.917, 19.109], [8.457, 4.577, 17.344], [1.502, 9.857, 17.337], [3.251, 1.827, 20.806], [10.301, 3.528, 17.153], [10.268, 2.113, 18.681], [3.249, 3.082, 22.389], [1.543, 0.626, 19.122], [5.237, 8.476, 18.565], [3.134, 1.921, 18.723], [6.75, 4.547, 20.996], [6.75, 7.073, 20.803], [6.872, 1.853, 18.707], [8.501, 3.12, 18.828], [1.496, 3.15, 18.917], [8.21, 4.081, 15.509], [8.5, 0.415, 21.287], [1.498, 5.667, 21.285], [10.332, 0.765, 17.171], [6.779, 5.982, 17.12], [8.499, 1.788, 22.757], [1.5, 0.417, 21.288], [9.968, 6.075, 16.944], [8.501, 5.664, 21.285], [10.252, 7.072, 20.803], [6.749, 8.33, 22.385], [3.25, 9.801, 20.997], [10.824, 1.423, 13.917], [6.829, 5.352, 14.365], [10.173, 3.301, 14.707], [8.616, 9.837, 15.294], [9.417, 7.465, 15.487], [3.3, 9.931, 12.953], [3.303, 8.566, 14.74], [1.851, 3.928, 15.388], [4.83, 4.93, 15.216], [2.368, 6.722, 13.932], [1.638, 9.945, 15.367], [6.279, 3.404, 17.662], [2.389, 1.39, 14.428], [10.42, 10.1, 14.384], [7.017, 8.979, 14.636], [3.128, 4.953, 14.229]]}, "run_times": ["melt and quench of 2 cells with the learned potential PET-MAD, 64 runs (160 atoms): 2,110 to 10,808 s each on 4 vCPUs (AMD EPYC, Intel Xeon).", "r²SCAN relaxation, 128 runs (160 atoms): 82 to 822 s each on 16 vCPUs (AMD EPYC, Intel Xeon).", "HSE06 single point, 4 runs (160 atoms): 378 to 899 s each on 16 vCPUs (AMD EPYC, Intel Xeon)."]}